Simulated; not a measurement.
{"formula": "ThCu2Si2", "space_group": "I4/mmm", "property": "relaxed structure and formation energy", "method": {"name": "r²SCAN", "program": "our DFT code", "known_error": "On alloys and other crystals with few anions or none in our tests, it missed measured formation enthalpies by 0.05 eV per atom and volumes by 1.5% on average."}, "notes": ["A learned potential took the relaxation's first steps, and DFT finished it. No distortion of lower symmetry was looked for, except any that an order of spins or orbitals brings, so the crystal may be unstable against one.", "The values with spin–orbit coupling rest on a further run, with no atom moved. All the others leave it out. In our tests on ThN and ThTe, the coupling raised the formation energy by 0.01 eV per atom in our DFT code, but by 0.06 and 0.03 in VASP.", "The hull is built from a list of measured and predicted phases of these elements, in the same method. Most of those were relaxed by a learned potential and then loosely by DFT, which in a few left the potential's cell as it was.", "In our tests the cohesive energies of 22 transition metals missed by 0.4 eV per atom on average, and a compound carries its elements' errors in proportion.", "In our tests the cohesive energies of Th to Cm missed by up to 1 eV per atom.", "The states at the Fermi level are averaged over about 0.1 eV.", "The formation energy is relative to fcc Th, fcc Cu and diamond Si.", "Thorium has no stable isotope, so this crystal is radioactive."], "caution": "Some of these results are doubtful; see the notes after them.", "values": {"formation_energy_eV_per_atom": -0.597, "energy_above_hull_meV_per_atom": 0, "cohesive_energy_eV_per_atom": 5.21, "band_gap_eV": 0.0, "states_at_fermi_level_per_eV_per_atom": 0.27, "unenhanced_sommerfeld_coefficient_mJ_per_K2_per_mol_of_atoms": 0.63, "density_g_per_cm3": 8.35, "volume_Å3_per_atom": 16.53, "magnetic_order": "none", "formation_energy_with_spin_orbit_eV_per_atom": -0.596, "band_gap_with_spin_orbit_eV": 0.0, "states_at_fermi_level_with_spin_orbit_per_eV_per_atom": 0.26, "dimensions_of_bonding": 3, "is_polar": false, "nearest_neighbours_Å": {"Si–Si": 2.39, "Cu–Si": 2.4, "Th–Si": 3.15}, "neighbours": {"Th": "8 Si at 3.15 Å and 8 Cu at 3.19 Å [2 more Si at 3.68 Å]", "Cu": "4 Si at 2.40 Å, 4 Cu at 2.91 Å and 4 Th at 3.19 Å", "Si": "1 Si at 2.39 Å, 4 Cu at 2.40 Å and 4 Th at 3.15 Å [1 more Th at 3.68 Å]"}, "lowest_mixture_of_other_formulas": [{"formula": "Th3Cu4Si4", "space_group": "Immm", "share_of_atoms": 0.55, "formation_energy_eV_per_atom": -0.67, "structure_is_from": "Alexandria"}, {"formula": "ThCu4Si3", "space_group": "P4/mmm", "share_of_atoms": 0.4, "formation_energy_eV_per_atom": -0.378, "structure_is_from": "Alexandria"}, {"formula": "Si", "share_of_atoms": 0.05}], "energy_above_that_mixture_meV_per_atom": -77}, "structure": {"cell": {"a": 4.117, "c": 9.748}, "sites": [["Th", "2a", 0, 0, 0], ["Cu", "4d", 0, 0.5, 0.25], ["Si", "4e", 0, 0, 0.3773]], "relaxed_in": "r²SCAN", "before_relaxation": {"source": "a calculated one from the Materials Project", "space_group": "I4/mmm", "cell": {"a": 4.113, "c": 9.761}, "sites": [["Th", "2a", 0, 0, 0], ["Cu", "4d", 0, 0.5, 0.25], ["Si", "4e", 0, 0, 0.3774]]}}, "notes_on_the_results": {"notes": ["Learned potentials relaxed some other structures of this formula and put them higher, and DFT didn't calculate them, so one may still be lower. The nearest is in space group P4/nmm, and is estimated to lie about 45 meV per atom higher.", "The relaxed crystal is itself among the listed phases, one from the Materials Project, and the Materials Project or the COD lists a sample in its space group.", "No lower state came from starting with parallel spins.", "Its electrons could fill whole bands, but these overlap the next by at least 1.46 eV."]}, "run_times": {"relaxation_and_ground_state": ["Our DFT code, r²SCAN single point, 5 runs (5 atoms): from 6 s (400 k-points, light settings) to 12 s (400 k-points, spin-polarised, light settings) on 4 vCPUs, summing to 45 s.", "Our DFT code, r²SCAN relaxation (5 atoms, 512 k-points, 6 steps): 23 s on 4 vCPUs (AMD EPYC).", "Our DFT code, r²SCAN single point with band energies (5 atoms, 512 k-points, bands at 284 k-points): 12 s on 4 vCPUs (AMD EPYC).", "Our DFT code, r²SCAN single point with density of states (5 atoms, 243 k-points, 1,944-point k-mesh for the density of states): 5 s on 4 vCPUs (AMD EPYC).", "Our DFT code, r²SCAN+SOC single point with density of states (5 atoms, 243 k-points, 1,944-point k-mesh for the density of states): 36 s on 16 vCPUs (AMD EPYC).", "Together these used 15 vCPU-minutes."]}}